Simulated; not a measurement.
{"formula": "MgGa4S7", "space_group": "Pmn2_1", "property": "relaxed structure and formation energy", "method": {"name": "r²SCAN", "program": "dft", "known_error": "On compounds other than oxides and halides in our tests, it missed measured formation enthalpies by 0.06 eV per atom and volumes by 1.6% on average. Its competing phases and elements may have used any of our builds. Put on one zero, their energies agreed within 0.13 meV per atom in nine of ten, but about one magnetic run in fifty ended in another state."}, "notes": ["A learned potential took the relaxation's first steps, and DFT finished it. No distortion of lower symmetry was looked for, except any that an order of spins or orbitals brings, so the crystal may be unstable against one.", "The hull is built from a list of measured and predicted phases of these elements, in the same method. Most of those were relaxed by a learned potential and then loosely by DFT, which in a few left the potential's cell as it was.", "A label such as Ga1 counts that element's sites, in the structure's order.", "The formation energy is relative to hcp Mg, α-Ga and orthorhombic S₈.", "Our list of phases has no other structure of this formula, so none was compared.", "The gap in r²SCAN is typically 20 to 30% too narrow, by our tests."], "values": {"formation_energy_eV_per_atom": -0.891, "energy_above_hull_meV_per_atom": 79, "cohesive_energy_eV_per_atom": 3.7, "band_gap_eV": 2.89, "gap_is_direct": false, "least_direct_gap_eV": 2.94, "density_g_per_cm3": 3.07, "volume_Å3_per_atom": 23.75, "magnetic_order": "none", "dimensions_of_bonding": 3, "is_polar": true, "nearest_neighbours_Å": {"Ga–S": 2.26, "Mg–S": 2.44}, "neighbours": {"Mg": "5 S (1 at 2.44, 2 at 2.64 and 2 at 2.81 Å)", "Ga1 and Ga2": "4 S at 2.26 to 2.34 Å [GaS₄ tetrahedron, angles 98 to 130°]", "S1 and S3": "2 Ga at 2.26 Å and 1 Mg at 2.44 to 2.64 Å", "S2": "2 Ga at 2.26 and 2.27 Å (113° apart) and 1 Mg at 2.81 Å", "S4": "3 Ga (1 at 2.30, 1 at 2.32 and 1 at 2.34 Å)"}, "shortest_distances_of_other_pairs_Å": {"Mg–Ga": 3.24, "Ga–Ga": 3.59}, "lowest_mixture_of_other_formulas": [{"formula": "MgGa2S4", "space_group": "C2/c", "share_of_atoms": 0.583, "formation_energy_eV_per_atom": -1.083, "structure_is_from": "the Materials Project"}, {"formula": "Ga2S3", "space_group": "Cc", "share_of_atoms": 0.417, "formation_energy_eV_per_atom": -0.813, "structure_is_from": "the Materials Project"}], "energy_above_that_mixture_meV_per_atom": 79}, "structure": {"cell": {"a": 14.984, "b": 6.208, "c": 6.127}, "sites": [["Mg", "2a", 0, 0.0509, 0], ["Ga", "4b", 0.1203, 0.6382, 0.1337], ["Ga", "4b", 0.2461, 0.8497, 0.6443], ["S", "2a", 0, 0.7892, 0.2967], ["S", "4b", 0.1118, 0.757, 0.7839], ["S", "4b", 0.1168, 0.2844, 0.2194], ["S", "4b", 0.2479, 0.7963, 0.2663]], "relaxed_in": "r²SCAN", "before_relaxation": {"source": "a guess, made by putting other elements into another crystal's structure, and relaxing or resizing it with learned potentials", "space_group": "Pmn2_1", "cell": {"a": 14.914, "b": 6.214, "c": 6.134}, "sites": [["Mg", "2a", 0, 0.0543, 0], ["Ga", "4b", 0.1206, 0.6395, 0.1244], ["Ga", "4b", 0.2456, 0.8489, 0.6345], ["S", "2a", 0, 0.7883, 0.2918], ["S", "4b", 0.1107, 0.7584, 0.776], ["S", "4b", 0.1171, 0.2863, 0.2127], ["S", "4b", 0.2489, 0.7967, 0.2568]]}}, "notes_on_the_results": {"notes": ["Through its 5 S, Mg shares edges with 2 Ga, and corners with 6 Ga. Through its 4 S, Ga1 shares an edge with 1 Mg, and corners with 1 Mg and 5 Ga (Ga–S–Ga 106 to 114°). Through its 4 S, Ga2 shares corners with 2 Mg and 6 Ga (Ga–S–Ga 101 to 114°).", "The relaxed crystal is itself among the listed phases, one built by analogy with a form of BaGa₄S₇.", "No moments survive from a start with parallel spins.", "The band gap is indirect, from a point near k = (0.25, 0.5, 0) to Γ. The least direct gap lies at Γ. Here k is in the reciprocal axes of the conventional cell."]}, "run_times": {"relaxation_and_ground_state": ["The learned potential PET-MAD, first guess at the structure, which DFT may not use (24 atoms): 10 s on 4 vCPUs (AMD EPYC).", "r²SCAN single point (24 atoms, 18 k-points, spin-polarised): 38 s on 4 vCPUs (AMD EPYC).", "r²SCAN single point (24 atoms, 72 k-points): 18 s on 16 vCPUs (AMD EPYC).", "r²SCAN relaxation (24 atoms, 18 k-points, 6 steps): 17 s on 16 vCPUs (AMD EPYC).", "r²SCAN single point with band energies, 2 runs (24 atoms, 18 k-points): 14 s (bands at 15 k-points) and 21 s (bands at 49 k-points) on 16 vCPUs (AMD EPYC).", "Together these used 22 vCPU-minutes."]}}